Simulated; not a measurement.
{"formula": "Tl2CaMnBr6", "space_group": "R-3", "property": "refractive index and optical absorption", "method": {"name": "r²SCAN+U+rVV10 by independent particles, moved to HSE06's gap, without excitons, local fields, phonons or spin–orbit coupling", "program": "dft", "known_error": "We have no test on magnets, and in our tests on 54 other crystals with direct gaps over 1.2 eV, it missed the refractive index measured below the gap by 3% on average."}, "notes": ["In a magnet one shift for all transitions is crude, and those within an ion's own shell, which colour many such crystals, are missing. If p, d or f levels of Tl form a band edge, spin–orbit coupling mixes them, which can brighten a weak or forbidden transition, though not one that parity forbids, and can shrink the spread between polarisations.", "Spin–orbit coupling, which is left out, narrows the band gap by an estimated 0.27 eV, and may move the onsets by as much.", "The onsets share the error of HSE06's gap. In our tests on 44 magnetic insulators of 3d metals, HSE06 missed the measured gap, mostly an edge of absorption, by 0.7 eV on average, and was usually too wide.", "The remaining notes are on the crystal's structure and ground state.", "In our tests on five chlorides and bromides, the gap in r²SCAN with a U was up to 1.5 eV too narrow.", "With spin–orbit coupling a gap in r²SCAN+U+rVV10 is usually too narrow, so it needn't be nearer the real one than the gap without.", "r²SCAN+U+rVV10 can choose the wrong magnetic order, or give one to a crystal that really has none."], "values": {"refractive_index_at_long_wavelengths": 1.99, "electronic_permittivity": 3.98, "refractive_index_at_589_nm": 2.06, "refractive_index_at_589_nm_by_polarisation": {"across c": 2.07, "along c": 2.03}, "birefringence_at_long_wavelengths": 0.039, "birefringence_at_589_nm": 0.043, "abbe_number": 23, "onset_of_direct_absorption_at_1_per_μm_eV": 4.63, "onset_above_band_gap_eV": 0.11, "onset_of_direct_absorption_at_10_per_μm_eV": 5.0, "direct_absorption_at_589_nm_per_μm": 0, "efficiency_of_an_ideal_solar_cell_0.5_μm_thick_by_direct_absorption_percent": 0.0}, "structure": {"cell": {"a": 7.734, "c": 18.15}, "sites": [["Tl", "6c", 0, 0, 0.2646], ["Ca", "3a", 0, 0, 0], ["Mn", "3b", 0, 0, 0.5], ["Br", "18f", 0.0157, 0.4316, 0.2496]], "relaxed_in": "r²SCAN+U+rVV10 (U = 1.7 eV on Mn)", "starting_structure": "a calculated one from the Alexandria database"}, "ground_state": {"method": "r²SCAN+U+rVV10", "program": "dft", "energy_above_hull_meV_per_atom": 41, "magnetic_order": "antiferromagnetic"}, "notes_on_the_results": {"notes": ["Every transition is moved up by 0.55 eV, which makes the least direct gap 4.59 eV, as in HSE06. The band gap in HSE06 is 4.52 eV, and without phonons nothing is absorbed between the two.", "The transition across r²SCAN+U+rVV10's least direct gap is forbidden or nearly so: its Kane energy 2|p|²/m is under 0.01 eV. The first transition at that point whose mean Kane energy is 1 eV or more lies 0.08 eV higher.", "Some polarisation reaches 1 per μm at 4.60 eV, and at 4.70 eV all of them do, a spread of 0.09 eV. By axis, it is first reached at 4.70 eV across c and 4.60 eV along c.", "Up to 12 eV, the mean ε₂, smoothed by 0.1 eV, has peaks of 7.6 at 6.4 eV and 3.4 at 10.3 eV.", "The remaining notes are on the crystal's structure and ground state.", "The spins lie 7.5 Å or more apart and hardly couple, so they would be paramagnetic at all but the lowest temperatures."]}, "run_times": {"this_property": ["HSE06 single point with band energies (20 atoms, 16 k-points, bands at 4 k-points, spin-polarised): 1.9 min on 16 vCPUs (Intel Xeon).", "r²SCAN+U+rVV10 single point with independent-particle optics (20 atoms, 64 k-points, 222 bands, k·p interpolation between the k-points, spin-polarised): 52 s on 16 vCPUs (AMD EPYC).", "r²SCAN+U+rVV10 single point with independent-particle optics (20 atoms, 64 k-points, 1 k-point for the optics, 72 empty bands, spin-polarised): 64 s on 16 vCPUs (Intel Xeon).", "Together these used 61 vCPU-minutes."]}}